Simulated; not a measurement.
{"formula": "IrAsP", "space_group": "P2_1", "property": "refractive index and optical absorption", "method": {"name": "r²SCAN by independent particles, moved to HSE06's gap, without excitons, local fields, phonons or spin–orbit coupling", "program": "dft", "known_error": "In our tests on 54 crystals with direct gaps over 1.2 eV, it missed the refractive index measured below the gap by 3% on average, while Abbe numbers were about a quarter too high, and absorption near the edge was often only half the measured."}, "notes": ["If p, d or f levels of Ir form a band edge, spin–orbit coupling mixes them, which can brighten a weak or forbidden transition, though not one that parity forbids.", "The onsets share the error of HSE06's gap. In our tests on nine compounds of Pd, Pt or Ir without moments, none an oxide, fluoride or chloride, HSE06 missed the measured gap by 0.3 eV on average, either way.", "Coordinates of k are in the reciprocal axes of the conventional cell."], "caution": "Some of these results are doubtful; see the notes after them.", "structure": {"cell": {"a": 5.934, "b": 5.947, "c": 6.034, "beta": 112.25}, "sites": [["Ir", "2a", 0.2196, 0, 0.4676], ["Ir", "2a", 0.2365, 0.5015, 0.9501], ["As", "2a", 0.1643, 0.8801, 0.0631], ["As", "2a", 0.3416, 0.3832, 0.3805], ["P", "2a", 0.162, 0.6332, 0.5663], ["P", "2a", 0.3464, 0.1274, 0.8761]], "relaxed_in": "r²SCAN", "starting_structure": "a calculated one from the Alexandria database"}, "values": {"refractive_index_at_long_wavelengths": 3.9, "electronic_permittivity": 15.2, "refractive_index_at_589_nm": 4.8, "refractive_index_at_589_nm_by_polarisation": {"at 30° from c": 4.6, "along b": 4.82, "at 52° from a": 4.99}, "birefringence_at_long_wavelengths": 0.099, "birefringence_at_589_nm": 0.391, "abbe_number": null, "onset_of_direct_absorption_at_1_per_μm_eV": 1.92, "onset_above_band_gap_eV": 0.72, "onset_of_direct_absorption_at_10_per_μm_eV": 2.08, "direct_absorption_at_589_nm_per_μm": 10, "efficiency_of_an_ideal_solar_cell_0.5_μm_thick_by_direct_absorption_percent": 13.5}, "ground_state": {"method": "r²SCAN", "program": "dft", "energy_above_hull_meV_per_atom": 37, "magnetic_order": "none"}, "notes_on_the_results": {"notes": ["Every transition is moved up by 0.43 eV, which makes the least direct gap 1.90 eV, as in HSE06. The band gap in HSE06 is 1.21 eV, and without phonons nothing is absorbed between the two.", "The transition across r²SCAN's least direct gap, at the zone-boundary point k = (0.5, 0, 0), is forbidden or nearly so: its Kane energy 2|p|²/m is under 0.01 eV. The first transition at that point whose mean Kane energy is 1 eV or more lies 1.84 eV higher.", "The polarisations' onsets lie close together: their spread, from where one reaches 1 per μm to where all do, is 0.04 eV.", "Up to 9 eV, the mean ε₂, smoothed by 0.1 eV, has a peak of 25 at 4.7 eV.", "Light of 589 nm lies above the direct gap, so the index there is the real part of a complex one, which we haven't tested and which can change fast with the wavelength. The mean index rises by 0.0613 from 656 to 486 nm, for an Abbe number of 62.0, which doesn't count, since the crystal absorbs at or near those wavelengths.", "Sunlight (AM1.5G) offers 39.6 mA/cm² above the band gap of 1.21 eV, of which a film 500 nm thick on a mirror, with no reflection at its front, absorbs 16.5 by direct transitions. With only the radiative loss of a perfect absorber with that gap, a film's efficiency would be 13.5%. With so indirect a gap a real film also absorbs with a phonon's help, as silicon does, and could be far more efficient.", "The remaining notes are on the crystal's structure and ground state.", "The crystal lies 37 meV per atom above another structure of this formula, one from Alexandria in space group P2_1/c.", "At its size, the gap in r²SCAN is typically 20 to 40% too narrow, by our tests, and can be under half the real one."]}, "run_times": {"this_property": ["HSE06 single point with band energies (12 atoms, 80 k-points, bands at 8 k-points): 38 s on 16 vCPUs (AMD EPYC).", "r²SCAN single point with independent-particle optics (12 atoms, 180 k-points, 90-point k-mesh for the optics, 135 bands, k·p interpolation between the k-points): 98 s on 4 vCPUs (AMD EPYC).", "r²SCAN single point with independent-particle optics (12 atoms, 180 k-points, 1 k-point for the optics, 37 empty bands): 69 s on 4 vCPUs (AMD EPYC).", "Together these used 21 vCPU-minutes."]}}